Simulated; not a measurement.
{"formula": "KB6", "space_group": "Pm-3m", "property": "relaxed structure and ground state", "method": {"name": "AM05", "program": "VASP 6.6.1", "in_general": "The crystal is relaxed with density functional theory in VASP, a plane-wave PAW code, using AM05, a GGA functional, with spin. DFT starts from a learned potential's guess (PET-MAD or PET-OMat) where that lies near the starting structure, and from the starting structure too where the guess goes far. A few collinear magnetic orders are tried wherever a moment survives, and the relaxation keeps the starting symmetry unless such an order lowers it. All this is at 0 K, for perfectly ordered crystals, without zero-point energy, spin–orbit coupling, a Hubbard U or long-range dispersion forces. VASP gives the energies, forces and stresses, and our own optimiser moves the atoms and the cell, with the stress corrected for the finite cutoff."}, "values": {"volume_Å3_per_atom": 10.62, "density_g_per_cm3": 2.32, "formation_energy_eV_per_atom": 0.017, "band_gap_eV": 0.0, "magnetic_order": "none"}, "structure": {"cell": {"a": 4.204}, "sites": [["K", "1a", 0, 0, 0], ["B", "6f", 0.1992, 0.5, 0.5]], "relaxed_in": "AM05", "starting_structure": "a calculated one from the Materials Project", "before_relaxation": {"space_group": "Pm-3m", "cell": {"a": 4.212}, "sites": [["K", "1a", 0, 0, 0], ["B", "6f", 0.1989, 0.5, 0.5]]}}, "notes_on_the_results": {"notes": ["Relaxed KB₆: space group Pm-3m, 7 atoms in the primitive cell, 10.62 Å³ per atom, 2.32 g/cm³", "Neighbours: K has 24 B at 3.09 Å. B has 5 B (1 at 1.68 and 4 at 1.79 Å) and 4 K at 3.09 Å.", "Formation energy: 0.017 eV per atom, from bcc K (space group Im-3m) and α-rhombohedral B (space group R-3m).", "Magnetism: no moments survive from a start with parallel spins.", "Band gap (AM05): none, so it is a metal. The density of states at the Fermi level, averaged over about 0.1 eV, is 0.23 per eV per atom."]}, "run_times": {"this_calculation": ["VASP, AM05 single point, 2 runs (7 atoms): 13 s (54 k-points, spin-polarised, light settings) and 15 s (686 k-points) on 16 vCPUs (AMD EPYC).", "The learned potential PET-OMat, finite-difference Hessian to precondition DFT's relaxation (7 atoms): 13 s on 4 vCPUs (Intel Xeon).", "VASP, AM05 relaxation (7 atoms, 256 k-points, 3 steps): 21 s on 16 vCPUs (Intel Xeon).", "VASP, AM05 single point with band energies (7 atoms, 686 k-points, bands at 78 k-points): 20 s on 16 vCPUs (AMD EPYC).", "Together these used 19 vCPU-minutes."]}}